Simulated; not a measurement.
{"formula": "BaReO4Cl", "space_group": "Pmn2_1", "property": "spin–orbit splittings at the band edges", "method": {"name": "r²SCAN with spin–orbit coupling", "program": "dft", "known_error": "In our tests on 11 semiconductors with no atom heavier than tellurium, r²SCAN's split-off energies were typically 5% under the measured ones (in Carrier and Wei, arXiv:cond-mat/0403409), while its gaps are usually too narrow, and its spin splittings have had only one test against measurement (Sakano et al., arXiv:1205.3005)."}, "notes": ["The bands, and so the gap, were made self-consistent with spin–orbit coupling, with no atom moved.", "Coordinates of k are in the reciprocal axes of the conventional cell.", "The remaining notes are on the crystal's structure and ground state.", "The gap in r²SCAN is typically 20 to 30% too narrow, by our tests."], "values": {"r²SCAN_gap_without_the_coupling_eV": 3.87, "r²SCAN_gap_with_the_coupling_eV": 3.82, "valence_top_at": "Γ", "conduction_bottom_at": "zone-boundary point k = (0.5, 0.5, 0.5)", "valence_spin_splitting_meV": 0, "valence_spin_splitting_coefficient_α_eV_Å": "under 0.05", "conduction_spin_splitting_meV": 0, "conduction_spin_splitting_coefficient_α_eV_Å": "under 0.05"}, "structure": {"cell": {"a": 5.784, "b": 9.805, "c": 4.601}, "sites": [["Ba", "2a", 0, 0.1841, 0], ["Re", "2a", 0, 0.6319, 0.092], ["O", "2a", 0, 0.4648, 0.9734], ["O", "2a", 0, 0.6318, 0.465], ["O", "4b", 0.2487, 0.7178, 0.9855], ["Cl", "2a", 0, 0.961, 0.4939]], "relaxed_in": "r²SCAN", "starting_structure": "a calculated one, made by putting other elements into a structure from the Materials Project or the Crystallography Open Database and relaxing it with the learned potential PET-OMat"}, "ground_state": {"method": "r²SCAN", "program": "dft", "energy_above_hull_meV_per_atom": 0, "magnetic_order": "none"}, "notes_on_the_results": {"notes": ["Without the coupling, neither edge is a threefold level that lies clear of the other bands, so no split-off energy is given.", "Spins at the valence edge: the band's two branches lie within 1 meV of each other. Near Γ they have no splitting that is linear in k, or one with a coefficient under 0.05 eV Å. The fit gives about 0.038, which is too small to be resolved here.", "Spins at the conduction edge: the band's two branches lie within 1 meV of each other. Near the zone-boundary point k = (0.5, 0.5, 0.5) they have no splitting that is linear in k, or one with a coefficient under 0.05 eV Å. The fit gives about 0.039, which is too small to be resolved here."]}, "run_times": {"this_property": ["r²SCAN+SOC single point with band energies (14 atoms, 36 k-points, with a search for the band edges over many further k-points): 43 s on 16 vCPUs (Intel Xeon)."]}}